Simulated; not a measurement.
{"formula": "Ta5Mo4Pt", "space_group": "P4/mmm", "property": "optical response and colour of a metal", "method": {"name": "r²SCAN", "program": "dft", "known_error": "In our tests on 21 metals, its reflectance near 633 nm missed the measured one by 4 percentage points in the median, but by 19 to 28 in copper, TiN and AuAl₂, and in an earlier test by 38 in VN."}, "notes": ["The spectrum is that of independent particles, without local fields or spin–orbit coupling. The free electrons' damping isn't calculated, but taken as 0.1 eV. The transitions between bands are smeared by 0.1 eV, and their lifetimes, which would smooth peaks and dips, are left out.", "A reflectance is a flat surface's at normal incidence, and the colour is that of its mirror reflection in daylight. They and ε are means over polarisations. The film is free-standing and has that mean ε, and the sunlight is AM1.5G. The sphere is far smaller than the wavelength, and a value for a range is a mean over photon energy.", "The lowest plasmon is taken as the first energy at which ε₁ rises through zero with an ε₂ under 2, or under 5 if that zero is sharp. The strongest peak of energy loss can lie far higher. Over 8 eV ε₁ often grazes zero, so the plasmon can be many eV wide, and another zero could have counted. Its energy hasn't been tested against measurement."], "values": {"unscreened_plasma_energy_of_free_electrons_eV": 4.72, "least_unscreened_plasma_energy_over_polarisations_eV": 4.14, "polarisation_of_plasmon_and_onset": "across c", "lowest_plasmon_eV": 23.21, "interband_onset_eV": null, "reflectance_percent": {"450 nm": 52, "550 nm": 56, "633 nm": 60, "650 nm": 61}, "permittivity_at_633_nm": {"ε1": -3.1, "ε2": 26}, "interband_ε2": {"0.5 eV": 109, "0.75 eV": 77, "1 eV": 51, "1.25 eV": 41, "1.5 eV": 33, "2 eV": 25, "3 eV": 18, "5 eV": 17}, "plasmonic_quality_−ε1/ε2_at_633_nm": 0.12, "colour_CIELAB": {"L*": 80, "a*": 2, "b*": 5, "C*": 5}, "sunlight_absorbed_by_an_opaque_piece_percent": 36, "daylight_through_a_10_nm_film_percent": 20, "width_of_hyperbolic_range_eV": 0.0, "absorption_of_a_small_sphere_in_water_um2_per_um3": {"400 to 700 nm": 12, "700 to 1350 nm": 3.8}, "mean_interband_ε2_from_800_to_2500_nm": 58}, "structure": {"cell": {"a": 3.241, "c": 15.893}, "sites": [["Ta", "1a", 0, 0, 0], ["Ta", "2g", 0, 0, 0.2011], ["Ta", "2g", 0, 0, 0.397], ["Mo", "2h", 0.5, 0.5, 0.1006], ["Mo", "2h", 0.5, 0.5, 0.3037], ["Pt", "1d", 0.5, 0.5, 0.5]], "relaxed_in": "r²SCAN", "starting_structure": "a calculated one from the Alexandria database"}, "ground_state": {"method": "r²SCAN", "program": "dft", "energy_above_hull_meV_per_atom": 44, "magnetic_order": "none"}, "notes_on_the_results": {"notes": ["The free electrons' plasma energy is 4.72 eV (5.0 across c and 4.1 along c). The plasmon is given for light polarised across c, where the crystal conducts best. That polarisation's ε₁ first rises through zero at 2.43 eV, but with an ε₂ of 21 that is too damped to count as a plasmon. The lowest zero that is sharp, or has little loss, is the plasmon at 23.21 eV.", "For light polarised across c, the ε₂ of the transitions between bands is already over 1 at 0.3 eV, the lowest energy that is looked at, so no onset is given. A clear window, in which it stays under 1 just above the plasmon, is looked for only where the plasmon lies under 5 eV.", "The absorption of a small sphere of it in water has no strong, clear peak between 0.5 and 5 eV, but rises to 32 μm² per μm³ by 5 eV. The sphere's plasmon needs ε₁ near −3.5 and a small ε₂.", "From 4.22 eV to 4.51 eV, ε₁ is negative for one polarisation and positive for another, and that is the widest of several such stretches. But to count as hyperbolic it has to be larger in size than ε₂ in both, and no such range is 0.05 eV wide. Within that stretch it comes nearest at 4.37 eV, where ε is −1.9 + 19i across c and 1.9 + 19i along c."]}, "run_times": {"this_property": ["r²SCAN single point with independent-particle optics (10 atoms, 507 k-points, 171 bands, k·p interpolation between the k-points): 2.0 min on 4 vCPUs (AMD EPYC)."]}}